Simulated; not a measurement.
{"film": "amorphous SiOₓ with x = 1.5", "guest": "Pb", "method": "Plane-wave PAW DFT in our DFT code, at Γ, in fixed periodic cells with one added atom of the guest. Many starts were proposed by a learned potential, and r²SCAN found every structure here, with a cutoff of 330 eV, coarse grids and a held total spin. Energies are single points at those structures, with a free spin and the program's search for lower electronic states, in r²SCAN, r²SCAN+rVV10 and PBEsol at 570 eV, and in HSE06 and DD-PBE0 at 510 eV. (The cutoffs are smooth, and the program's warnings quote their upper ends, 10% higher.) Another method may prefer another site, spin or path than r²SCAN's. DD-PBE0 is PBE0 with 1/ε∞ of exact exchange, here 0.39. A full shell with a wide gap was tested for a magnetic state only in r²SCAN. There is no spin–orbit coupling, and no thermal or zero-point term. A cell's highest filled and lowest empty Kohn–Sham levels are given where they lie at the guest, shifted for its images, which can put them outside the gap.", "cells": "The film is modelled by 5 periodic cells, with no surface, which were chosen from 12 for a low energy and a wide gap. Each was built from chosen groups, with no dangling bond, by Wooten, Winer and Weaire's bond switching on our own rough springs, at a chosen 2.2 g/cm³, so its chemistry is assumed, and a deposited film has more defects. The learned potential PET-MAD-S 1.6 then relaxed each, with or without a brief anneal, and kept whichever of 60 or more local disturbances lowered it, and r²SCAN+rVV10 relaxed it to zero stress. This record uses 2 of them.", "check_against_measurements": "We found no measured energy of solution or charge level to check these against. Ten ions' bonds in silica, two silicate glasses and As₂Se₃ were a mean of 3.7% from those in X-ray absorption, and mostly too long, which missed our mark of 3%. The measured ions have compensating charges nearby, which these lack, and six are in a glass of another composition.", "known_errors": "Cells scatter by a median 0.14 eV, and in 10 trials another seed's first search moved the stablest energy by a mean of 0.15 eV (each about 6% of a typical one), and at worst by 0.65 eV. In cells four times as large, 9 energies at charge +1 moved by a mean of 0.02 eV (about 1%), 16 at +2 by 0.10 eV (2%), and 10 at higher charges by 0.25 eV (5%), and at worst by 0.53 eV. About a tenth of charged sites have a potential that is centred away from the guest, and can be further off. VASP's r²SCAN, at the same structures, differed from 21 energies of solution by a mean of 0.04 eV (1.5%). A search twice as hard found a site over 0.1 eV lower for 16 of 81 charges, and ended that much higher for 3. Real films have rarer and deeper sites, and other defects, than a few small cells do, and their density may differ.", "film_alone": {"atoms_in_a_cell": {"Si": 44, "O": 66}, "density_g_per_cm3": 2.22, "r²SCAN_permittivity_at_Γ_as_a_median_of_three_cells": {"static": 4.45, "optical": 2.58}, "gap_at_Γ_eV": {"r²SCAN": 3.25, "r²SCAN+rVV10": 3.2, "PBEsol": 2.83, "HSE06": 4.02, "DD-PBE0": 5.84}}, "definitions": "An energy of solution is that of moving one atom from its own crystal (fcc Pb, relaxed in each semilocal method on a dense mesh), or from the vacuum, to the lowest site found in a cell. Any electrons go to or from the middle of that method's gap. A real contact sets another Fermi level, and each eV higher adds the charge × 1 eV, so a negative energy needn't mean that the metal dissolves. A charge is the whole cell's, and needn't be the guest's oxidation state. Its images are corrected by Kumagai and Oba's scheme. Charges from 0 to +3 were tried. A learned potential relaxed over 100 starts in a cell, in its voids and its bonds, and at each charge r²SCAN relaxed the lowest few and some others. The guest replaces no atom, so a slow reaction with the film could end lower. A charge has values only if r²SCAN leaves no loose electron, hole or spin in the film in at least half of the cells, though the film's own bonds may take up or give a pair of electrons. A level under 0 or over the gap lies in a band. Two of the film's atoms count as bonded up to 0.33 Å over their covalent radii's sum, unless both are Si, Ge, B or P and they share two or more N, O or C neighbours. A bond is listed as broken or made only if their distance also changes by over 0.5 Å, and a metal's contacts with metals, Si or Ge aren't listed.", "stablest_charge_at_mid-gap": {"r²SCAN": "0", "r²SCAN+rVV10": "0", "PBEsol": "0", "HSE06": "0", "DD-PBE0": "+1"}, "its_mean_energy_of_solution_eV": {"from_its_crystal": {"r²SCAN": 2.16, "r²SCAN+rVV10": 2.02, "PBEsol": 2.48}, "from_the_free_atom": {"r²SCAN": -0.65, "r²SCAN+rVV10": -1.08, "PBEsol": -0.87, "HSE06": -0.28, "DD-PBE0": -0.28}}, "references'_moments_μB": {"the_free_atom": 2.0}, "mean_charge_levels_over_the_valence_edge_eV": {"r²SCAN": {"+2/+1": 0.38, "+1/0": 1.51}, "r²SCAN+rVV10": {"+2/+1": 0.39, "+1/0": 1.49}, "PBEsol": {"+2/+1": 0.42, "+1/0": 1.36}, "HSE06": {"+2/+1": 0.82, "+1/0": 2.01}, "DD-PBE0": {"+2/+1": 1.71, "+1/0": 2.97}}, "methods_agree_on": {"the_stablest_charge": false, "the_sign_from_its_crystal": true, "the_sign_from_the_free_atom": true}, "by_charge": {"0": {"mean_from_its_crystal_eV": {"r²SCAN": 2.16, "r²SCAN+rVV10": 2.02, "PBEsol": 2.48}, "mean_from_the_free_atom_eV": {"r²SCAN": -0.65, "r²SCAN+rVV10": -1.08, "PBEsol": -0.87, "HSE06": -0.28, "DD-PBE0": -0.22}, "r²SCAN_lowest_sites": {"cell 1": {"from_its_crystal_eV": 2.24, "film's_bonds_changed": "none", "neighbours_Å": "none (the nearest is O at 2.79)", "cell's_moment_μB": 2.0, "guest's_Hirshfeld_moment_μB": 1.25, "highest_filled_level": {"over_the_film's_valence_edge_eV": 2.14, "share_on_the_guest": 0.64}, "atoms_within_3.6_Å_of_the_guest_xyz": "O 2.65 0.81 -0.27; O -2.15 -1.53 -1.06; Si -1.87 -0.89 -2.57; O 1.65 -2.29 1.80; O -2.31 2.13 -1.26; Si -1.68 1.42 -2.61; O 2.02 2.44 1.59; O 3.05 -1.76 -0.40"}, "cell 2": {"from_its_crystal_eV": 2.09, "film's_bonds_changed": "none", "neighbours_Å": "O 2.70", "cell's_moment_μB": 2.0, "guest's_Hirshfeld_moment_μB": 1.15, "highest_filled_level": {"over_the_film's_valence_edge_eV": 1.42, "share_on_the_guest": 0.57}, "atoms_within_3.6_Å_of_the_guest_xyz": "O 2.53 -0.68 -0.68; O -2.12 0.37 1.87; Si 2.85 -1.23 0.89; Si -2.43 -1.28 1.78; Si 2.19 0.42 2.47; O -3.02 -1.69 0.30; O 1.50 -0.64 -3.08; O 0.95 3.20 1.01; O -3.30 0.32 -1.27"}}}, "+1": {"mean_from_its_crystal_eV": {"r²SCAN": 2.28, "r²SCAN+rVV10": 2.13, "PBEsol": 2.53}, "mean_from_the_free_atom_eV": {"r²SCAN": -0.53, "r²SCAN+rVV10": -0.97, "PBEsol": -0.82, "HSE06": -0.28, "DD-PBE0": -0.28}, "r²SCAN_lowest_sites": {"cell 1": {"from_its_crystal_eV": 2.26, "charge_correction_in_that_eV": 0.37, "film's_bonds_changed": "none", "neighbours_Å": "O 2.54, O 2.58", "cell's_moment_μB": 1.0, "guest's_Hirshfeld_moment_μB": 0.67, "highest_filled_level": {"over_the_film's_valence_edge_eV": 0.25, "share_on_the_guest": 0.61}, "lowest_empty_level": {"over_the_film's_valence_edge_eV": 1.64, "share_on_the_guest": 0.5}, "atoms_within_3.6_Å_of_the_guest_xyz": "O -1.11 -1.76 -1.44; O -1.22 1.67 -1.54; Si -0.62 1.12 -3.03; Si -0.82 -1.20 -3.01; O 0.94 1.93 2.71; O -2.33 -0.35 2.71"}, "cell 2": {"from_its_crystal_eV": 2.3, "charge_correction_in_that_eV": 0.36, "film's_bonds_changed": "none", "neighbours_Å": "O 2.50, O 2.51", "cell's_moment_μB": 1.0, "guest's_Hirshfeld_moment_μB": 0.64, "highest_filled_level": {"over_the_film's_valence_edge_eV": 0.07, "share_on_the_guest": 0.57}, "lowest_empty_level": {"over_the_film's_valence_edge_eV": 1.43, "share_on_the_guest": 0.49}, "atoms_within_3.6_Å_of_the_guest_xyz": "O -0.24 -0.34 -2.46; O 1.39 -2.08 -0.05; O 0.16 -0.04 2.93; O -1.07 3.28 0.07; Si 0.41 -3.47 0.00; O -2.72 -1.01 -1.98; O 2.87 1.88 0.86; Si -1.49 -1.31 -2.95; Si 1.06 0.09 -3.43"}}}, "+2": {"mean_from_its_crystal_eV": {"r²SCAN": 3.52, "r²SCAN+rVV10": 3.35, "PBEsol": 3.52}, "mean_from_the_free_atom_eV": {"r²SCAN": 0.71, "r²SCAN+rVV10": 0.25, "PBEsol": 0.18, "HSE06": 0.91, "DD-PBE0": 0.93}, "r²SCAN_lowest_sites": {"cell 1": {"from_its_crystal_eV": 3.3, "charge_correction_in_that_eV": 1.38, "film's_bonds_changed": "none", "neighbours_Å": "O 2.43, O 2.52, O 2.72", "cell's_moment_μB": 0, "lowest_empty_level": {"over_the_film's_valence_edge_eV": 1.05, "share_on_the_guest": 0.54}, "atoms_within_3.6_Å_of_the_guest_xyz": "O -1.23 -1.22 -1.71; O 1.13 1.65 -1.54; O 2.55 -0.26 -0.90; O 1.55 -2.41 -0.17; O -0.79 2.77 -0.25; O -0.38 -2.65 1.46; O -2.89 0.64 -1.14; Si 2.95 -1.55 0.05; Si 2.58 0.96 -1.98; Si -2.90 -0.92 -1.54; O 0.88 -1.06 3.13; Si 0.25 3.07 -1.51; O 2.94 -1.04 1.59; O -1.66 -0.98 2.99"}, "cell 2": {"from_its_crystal_eV": 3.75, "charge_correction_in_that_eV": 1.34, "film's_bonds_changed": "none", "neighbours_Å": "O 2.53, O 2.61, O 2.71, O 2.71", "cell's_moment_μB": 0, "lowest_empty_level": {"over_the_film's_valence_edge_eV": 0.48, "share_on_the_guest": 0.49}, "atoms_within_3.6_Å_of_the_guest_xyz": "O -1.19 -0.69 -2.12; O -0.76 1.76 -1.77; O -1.93 -1.89 -0.09; O 0.06 -2.29 1.45; O 1.94 -1.00 -1.91; O -2.01 0.72 1.97; O -1.12 2.71 0.47; O 2.66 1.21 1.30; Si -1.13 0.74 -3.00; Si -1.56 -2.68 1.32; Si -2.28 -1.86 -1.69; O 2.37 -2.47 0.25; Si 3.12 -1.43 -0.80; Si -1.01 3.23 -1.08"}}}}, "charges_with_no_value": {"+3": "In r²SCAN a hole lies in the film, or in a new bond between its anions, in most or all of the cells."}, "doubts": ["Some of these results are doubtful; see the notes after them."], "notes_on_the_results": {"doubts": ["No lower charge than the stablest was tried.", "At charge 0 in cell 1, in r²SCAN+rVV10 and PBEsol, much of the spin lies in the film, away from the guest.", "At charge 0 in cell 2, in r²SCAN, r²SCAN+rVV10, PBEsol, HSE06 and DD-PBE0, much of the spin lies in the film, away from the guest."]}, "run_times": ["the guest's starting places, by geometry alone, 2 runs: 8 to 10 s each on 4 vCPUs (AMD EPYC 9755).", "relaxations with a learned potential, and not DFT, 16 runs (111 atoms): 3 to 18 s each on one shared H100.", "relaxations at each charge, in r²SCAN at the searches' cutoff, in our DFT code, 2 runs (111 atoms): 82 to 104 s each on one H100.", "single points in r²SCAN, then r²SCAN+rVV10, then PBEsol, with the search for lower states, in our DFT code, 8 runs (110 to 111 atoms): 56 to 418 s each on 8 vCPUs (AMD EPYC, AMD EPYC 9755).", "single points in HSE06, then DD-PBE0, with the search for lower states, in our DFT code, 2 runs (110 atoms): 13 to 14 s each on one H200.", "single points in HSE06, then DD-PBE0, with the search for lower states, in our DFT code, 6 runs (111 atoms): 15 to 35 s each on one H100.", "relaxations of the film with the guest taken out, in r²SCAN at the searches' cutoff, in our DFT code, 2 runs (110 atoms): 136 to 233 s each on 4 vCPUs (AMD EPYC 9755).", "the free atom in r²SCAN, in our DFT code (1 atoms): 520 s on 8 vCPUs (AMD EPYC).", "the free atom in r²SCAN+rVV10, in our DFT code (1 atoms): 533 s on 8 vCPUs (AMD EPYC).", "the free atom in PBEsol, in our DFT code (1 atoms): 472 s on 8 vCPUs (AMD EPYC).", "the free atom in HSE06, in our DFT code (1 atoms): 110 s on 8 vCPUs (AMD EPYC).", "the free atom in DD-PBE0, in our DFT code (1 atoms): 110 s on 8 vCPUs (AMD EPYC 9755).", "the guest's own crystal, relaxed in r²SCAN, in our DFT code (1 atoms): 16 s on 8 vCPUs (AMD EPYC).", "the guest's own crystal, relaxed in r²SCAN+rVV10, in our DFT code (1 atoms): 16 s on 8 vCPUs (AMD EPYC).", "the guest's own crystal, relaxed in PBEsol, in our DFT code (1 atoms): 12 s on 8 vCPUs (AMD EPYC)."]}